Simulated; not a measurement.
{"formula": "EuPd2Ge", "space_group": "Pnma", "property": "electric field gradients and quadrupole couplings", "method": {"name": "r²SCAN", "program": "our DFT code", "known_error": "In our tests on 74 crystals, none a known magnet or with a U, 83 quadrupole couplings lay typically 10% from the measured ones, but small ones can be far off, and in four salts with nearly degenerate d orbitals Fe's Mössbauer splittings were mostly 1.6 to 3 times too large."}, "notes": ["The gradients are for atoms at rest. Vzz is the tensor's principal value of largest size. A coupling is the size of eQVzz/h, for the isotope's tabulated quadrupole moment Q (Stone, IAEA, INDC(NDS)-0833, 2021).", "Spin–orbit coupling is left out, which can move the gradients at and beside Eu. In our tests it moved some heavy elements' by next to nothing, and Bi's in Bi₂Se₃ by over half.", "The gradient at Pd is what is left of large parts that cancel. In our repeats of gradients over 0.3 × 10²¹ V/m² that passed our other checks, our DFT code's and VASP's sizes differed by over a quarter at 3 of 36 sites of Pd and 12 of 55 of Pt.", "We haven't compared a gradient at Eu with measurement, so the known error doesn't cover it.", "The gradients are those of the magnetic state, whose order, uneven filling of the orbitals or slight distortion can give a site a gradient or an asymmetry that the structure's symmetry forbids. Where it makes a site's atoms differ, the largest is given. An NQR line leaves out the hyperfine field of that order, which would split it.", "The remaining notes are on the crystal's structure and ground state.", "r²SCAN puts Eu's filled 4f levels too high, which narrows the gap of a compound of divalent Eu or closes it, and its volume can be 5% too small. It also binds trivalent Eu too weakly, by about 0.6 eV for each Eu atom beyond its usual error, in our test against measurement.", "r²SCAN can choose the wrong magnetic order in a metal."], "caution": "Some of these results are doubtful; see the notes after them.", "structure": {"cell": {"a": 7.695, "b": 7, "c": 5.726}, "sites": [["Eu", "4c", 0.0283, 0.25, 0.1398], ["Pd", "8d", 0.169, 0.0543, 0.5945], ["Ge", "4c", 0.3728, 0.25, 0.8566]], "relaxed_in": "r²SCAN", "starting_structure": "a calculated one from the Materials Project"}, "values": {"sites": {"Eu": {"Vzz_1e21_V_per_m2": 9.79, "asymmetry": 0.54, "Vzz_axis": "along b", "isotope": "151Eu", "quadrupole_coupling_size_MHz": 214, "highest_NQR_line_MHz": 61.0}, "Pd": {"Vzz_1e21_V_per_m2": 6.92, "asymmetry": 0.78, "isotope": "105Pd", "quadrupole_coupling_size_MHz": 110, "highest_NQR_line_MHz": 30.3}, "Ge": {"Vzz_1e21_V_per_m2": 4.53, "asymmetry": 0.6, "isotope": "73Ge", "quadrupole_coupling_size_MHz": 21.5, "highest_NQR_line_MHz": 3.47}}}, "ground_state": {"method": "r²SCAN", "program": "our DFT code", "energy_above_hull_meV_per_atom": 0, "magnetic_order": "antiferromagnetic", "kind_of_order_is_decided_in_this_method": false}, "notes_on_the_results": {"notes": ["At Pd and Ge, a coarser mesh of k-points may change the gradient by up to a quarter, or by 0.04 × 10²¹ V/m² where it is small.", "The remaining notes are on the crystal's structure and ground state.", "The magnetic order is undecided, since the lowest states are too close to rank with confidence."]}, "run_times": {"this_property": ["Our DFT code, r²SCAN single point with electric field gradients, 2 runs (16 atoms, spin-polarised): 87 s (300 k-points) and 5.1 min (576 k-points) on 16 vCPUs (AMD EPYC)."]}}